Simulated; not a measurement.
{"formula": "Sr2GaUO6", "space_group": "P2_1/c", "property": "orbital make-up of the electronic states", "method": {"name": "r²SCAN+U (U = 1 eV on uranium), with Löwdin's projections of the states", "program": "dft", "known_error": "We haven't tested it with a U on an f shell, and without a U another choice of orbitals often changes a share by 10 to 60% of itself, and typically moves a centre by 0.1 eV, or by 0.3 for an early metal's d and 0.7 for a metal's p."}, "notes": ["The DFT code projects the states on free atoms' orbitals, made orthogonal by Löwdin's method, and our own script averages over energy, so counts and shares are approximate.", "A shell's centre is the mean energy of the middle 80% of its filled states, over all its element's atoms, and its marks are the means around their 10% and 90% points. Its count includes its share of the bonds, so a formally empty shell has one too.", "What a shell has below the lowest energy that is counted, as in the 2s bands of N, O and F, is left out, so its count can be short.", "Energies are from the valence-band top, and states are counted down to −12 eV, or −17 for Ga 4s. A shell may have gaps between its marks, so its centre is a mean and needn't be a level. Weight in a distant band can pull a mark far out, and the centre too.", "The U lowers the filled states of the shell that it acts on and raises the empty ones, so these figures depend on its size.", "In reality the 5f states of U are much changed by spin–orbit coupling and by correlation, which are left out, so their figures are only a rough guide.", "The shares of the highest filled and the lowest empty state are means over any states that are degenerate with them. Those within 0.3 eV can differ, since a flatter band nearby can outweigh that state.", "The rest of the states lies in shells that aren't named, such as most elements' outer s, or in no orbital, as between the atoms. Most metals' empty p shells aren't projected on, so their neighbours' counts and shares take in part of that weight.", "The empty d shell of Sr is projected on for the shares, and not for the counts.", "The d shells of Sr and U are wide enough to take in part of the neighbours' states, so their weight in the filled states can be too high.", "The remaining notes are on the crystal's structure and ground state.", "The ground state's moments on uranium are the spins alone, without the orbital moments that spin–orbit coupling brings. The real moments on uranium, and their order, may be quite different, or they may vanish.", "In our tests on UO₂, CeO₂ and CeF₃, the gap in r²SCAN+U was about 1 to 3 eV too narrow (against the measured gaps in Chen and Kaltsoyannis, J. Phys. Chem. C 126, 11426, 2022; Lukens et al., Chemical Science, 2023; and Itoh et al., Journal of Luminescence, 2009).", "With spin–orbit coupling a gap in r²SCAN+U is usually too narrow, so it needn't be nearer the real one than the gap without.", "r²SCAN+U can choose the wrong magnetic order, or give one to a crystal that really has none."], "caution": "The crystal's structure or ground state is in some doubt; see the notes after the results.", "values": {"filled_shells": {"Ga 4s": {"electrons_per_atom": 0.6, "centre_eV": -6.8, "lower_mark_eV": -13.2, "upper_mark_eV": -5.1}, "Ga 4p": {"electrons_per_atom": 0.8, "centre_eV": -4.44, "lower_mark_eV": -5.1, "upper_mark_eV": -2.9}, "U 6d": {"electrons_per_atom": 1.7, "centre_eV": -3.92, "lower_mark_eV": -5.1, "upper_mark_eV": -2.8}, "U 5f": {"electrons_per_atom": 2.6, "centre_eV": -1.59, "lower_mark_eV": -3.7, "upper_mark_eV": 0.0}, "O 2p": {"electrons_per_atom": 4.9, "centre_eV": -2.91, "lower_mark_eV": -4.9, "upper_mark_eV": -1.5}}, "shares_within_0.3_eV_of_the_valence_band_top_percent": {"U 5f": 99, "Sr 4d": 1}, "shares_within_0.3_eV_of_the_conduction_band_bottom_percent": {"U 5f": 80, "O 2p": 8, "Ga 4s": 5, "Sr 4d": 2, "Ga 4p": 1, "the rest": 5}, "shares_of_the_highest_filled_state_percent": {"U 5f": 99}, "shares_of_the_lowest_empty_state_percent": {"U 5f": 81, "Ga 4s": 7, "O 2p": 5, "Sr 4d": 1, "the rest": 6}}, "structure": {"cell": {"a": 5.77, "b": 5.77, "c": 9.958, "beta": 125.14}, "sites": [["Sr", "4e", 0.2427, 0.0245, 0.7486], ["Ga", "2a", 0, 0, 0], ["U", "2d", 0.5, 0, 0.5], ["O", "4e", 0.1774, 0.2287, 0.4659], ["O", "4e", 0.2353, 0.7129, 0.4654], ["O", "4e", 0.3067, 0.0118, 0.2413]], "relaxed_in": "r²SCAN+U (U = 1 eV on uranium)", "starting_structure": "a calculated one from the Alexandria database"}, "ground_state": {"method": "r²SCAN+U", "program": "dft", "energy_above_hull_meV_per_atom": 9, "magnetic_order": "antiferromagnetic"}, "notes_on_the_results": {"notes": ["The remaining notes are on the crystal's structure and ground state.", "The electrons with a U may settle in several states, and this is the lowest that a search found in this cell."]}, "run_times": {"this_property": ["r²SCAN+U single point with density of states, 2 runs (20 atoms, 75 k-points, 700-point k-mesh for the density of states, spin-polarised): 2.5 to 3.1 min each on 16 vCPUs (AMD EPYC).", "Of these, the runs added for the analysis of the shells (methods run: r²SCAN+U) used 40 vCPU-minutes.", "Of these, the runs added for the analysis of the band edges (methods run: r²SCAN+U) used 50 vCPU-minutes.", "A calculation may also rest on runs that weren't added for it."]}}